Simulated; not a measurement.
{"formula": "KNaSi2O5", "space_group": "P2_1/c", "property": "spin–orbit splittings at the band edges", "method": {"name": "r²SCAN with spin–orbit coupling", "program": "dft", "known_error": "In our tests on 11 semiconductors with no atom heavier than tellurium, r²SCAN's split-off energies were typically 5% under the measured ones (in Carrier and Wei, arXiv:cond-mat/0403409), while its gaps are usually too narrow, and its spin splittings have had only one test against measurement (Sakano et al., arXiv:1205.3005)."}, "notes": ["The bands, and so the gap, were made self-consistent with spin–orbit coupling, with no atom moved.", "The crystal has an inversion, which with time reversal keeps every level twofold, so no band's spins are split.", "The remaining notes are on the crystal's structure and ground state.", "The gap in r²SCAN is typically 20 to 30% too narrow, by our tests."], "structure": {"cell": {"a": 4.842, "b": 13.576, "c": 7.419, "beta": 91.31}, "sites": [["K", "4e", 0.2001, 0.2009, 0.2868], ["Na", "4e", 0.277, 0.5939, 0.9749], ["Si", "4e", 0.1951, 0.0488, 0.7824], ["Si", "4e", 0.2983, 0.6305, 0.5138], ["O", "4e", 0.1297, 0.5694, 0.6683], ["O", "4e", 0.2197, 0.7416, 0.4913], ["O", "4e", 0.2495, 0.0743, 0.5793], ["O", "4e", 0.2518, 0.5695, 0.3213], ["O", "4e", 0.3731, 0.1146, 0.9305]], "relaxed_in": "r²SCAN", "starting_structure": "a measured one from the Crystallography Open Database"}, "values": {"r²SCAN_gap_without_the_coupling_eV": 5.36, "r²SCAN_gap_with_the_coupling_eV": 5.36, "valence_top_at": "Γ", "conduction_bottom_at": "Γ", "valence_spin_splitting_meV": 0, "valence_spin_splitting_coefficient_α_eV_Å": 0, "conduction_spin_splitting_meV": 0, "conduction_spin_splitting_coefficient_α_eV_Å": 0}, "ground_state": {"method": "r²SCAN", "program": "dft", "energy_above_hull_meV_per_atom": 0, "magnetic_order": "none"}, "notes_on_the_results": {"notes": ["Without the coupling, neither edge is a threefold level that lies clear of the other bands, so no split-off energy is given."]}, "run_times": {"this_property": ["r²SCAN+SOC single point with band energies (36 atoms, 20 k-points, with a search for the band edges over many further k-points): 35 s on 16 vCPUs (AMD EPYC)."]}}